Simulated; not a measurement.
{"formula": "Ag3InSn2", "space_group": "Cmcm", "property": "optical response and colour of a metal", "method": {"name": "r²SCAN", "program": "dft", "known_error": "In our tests on 21 metals, its reflectance near 633 nm missed the measured one by 4 percentage points in the median, but by 19 to 28 in copper, TiN and AuAl₂, and in an earlier test by 38 in VN."}, "notes": ["The spectrum is that of independent particles, without local fields or spin–orbit coupling. The free electrons' damping isn't calculated, but taken as 0.1 eV. The transitions between bands are smeared by 0.1 eV, and their lifetimes, which would smooth peaks and dips, are left out.", "A reflectance is a flat surface's at normal incidence, and the colour is that of its mirror reflection in daylight. They and ε are means over polarisations. The film is free-standing and has that mean ε, and the sunlight is AM1.5G. The sphere is far smaller than the wavelength, and a value for a range is a mean over photon energy.", "r²SCAN puts the filled d bands of Ag too high, so any transitions from them begin too low, in a true metal by some tenths of an eV.", "The lowest plasmon is taken as the first energy at which ε₁ rises through zero with an ε₂ under 2, or under 5 if that zero is sharp. The strongest peak of energy loss can lie far higher. Over 8 eV ε₁ often grazes zero, so the plasmon can be many eV wide, and another zero could have counted. Its energy hasn't been tested against measurement.", "The remaining notes are on the crystal's structure and ground state.", "r²SCAN puts grey tin, the reference for Sn, about 0.1 eV per atom too far below white tin, the metal (against the real difference in Mehl et al., arXiv:2010.07168). So a metal's formation energy can be about 0.1 eV too high for each Sn atom, as our fit to measured intermetallics also finds, with a wide scatter. That changes its energy above the hull only where elemental Sn is a competing phase."], "values": {"unscreened_plasma_energy_of_free_electrons_eV": 6.09, "least_unscreened_plasma_energy_over_polarisations_eV": 5.9, "polarisation_of_plasmon_and_onset": "none, as they are those of the mean ε", "lowest_plasmon_eV": 10.92, "interband_onset_eV": null, "reflectance_percent": {"450 nm": 74, "550 nm": 76, "633 nm": 77, "650 nm": 78}, "permittivity_at_633_nm": {"ε1": -23, "ε2": 20}, "interband_ε2": {"0.5 eV": 98, "0.75 eV": 60, "1 eV": 39, "1.25 eV": 37, "1.5 eV": 37, "2 eV": 19, "3 eV": 8.5, "5 eV": 3.1}, "plasmonic_quality_−ε1/ε2_at_633_nm": 1.1, "colour_CIELAB": {"L*": 90, "a*": 1, "b*": 2, "C*": 2}, "sunlight_absorbed_by_an_opaque_piece_percent": 22, "daylight_through_a_10_nm_film_percent": 20, "width_of_hyperbolic_range_eV": 0.0, "absorption_of_a_small_sphere_in_water_um2_per_um3": {"400 to 700 nm": 11, "700 to 1350 nm": 2.7}, "mean_interband_ε2_from_800_to_2500_nm": 49}, "structure": {"cell": {"a": 11.33, "b": 8.433, "c": 5.647}, "sites": [["Ag", "4a", 0, 0, 0], ["Ag", "8e", 0.3361, 0, 0], ["In", "4c", 0, 0.294, 0.25], ["Sn", "8g", 0.1673, 0.798, 0.25]], "relaxed_in": "r²SCAN", "starting_structure": "a calculated one from the Alexandria database"}, "ground_state": {"method": "r²SCAN", "program": "dft", "energy_above_hull_meV_per_atom": 96, "magnetic_order": "none"}, "notes_on_the_results": {"notes": ["The free electrons' plasma energy is 6.09 eV (6.2 along a, 5.9 along b and 6.2 along c). With the transitions between bands, the lowest plasmon lies at 10.92 eV, where the mean ε₁ rises through zero and ε₂, with the free electrons' part, is 1.1.", "The mean ε₂ of the transitions between bands is already over 1 at 0.3 eV, the lowest energy that is looked at, so no onset is given. A clear window, in which it stays under 1 just above the plasmon, is looked for only where the plasmon lies under 5 eV.", "At 633 nm, depending on the polarisation, it reflects 80% along a, 77% along b and 75% along c, a contrast of 5 points.", "The absorption of a small sphere of it in water has no strong, clear peak between 0.5 and 5 eV, but rises to 172 μm² per μm³ by 5 eV. The sphere's plasmon needs ε₁ near −3.5 and a small ε₂."]}, "run_times": {"this_property": ["r²SCAN single point with independent-particle optics (12 atoms, 216 k-points, 176 bands, k·p interpolation between the k-points): 3.7 min on 4 vCPUs (Intel Xeon)."]}}